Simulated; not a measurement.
{"formula": "HoIr2Si2", "space_group": "I4/mmm", "property": "relaxed structure and formation energy", "method": {"name": "r²SCAN", "program": "our DFT code", "known_error": "On compounds of trivalent lanthanides with 4f in the core in our tests, it missed measured volumes by 1.5% and five formation enthalpies by 0.1 eV per atom on average. Its competing phases and elements may have used one too. Put on one zero, their energies agreed within 0.13 meV per atom in nine of ten, but about one magnetic run in fifty ended in another state."}, "notes": ["A learned potential took the relaxation's first steps, and DFT finished it. No distortion of lower symmetry was looked for, except any that an order of spins or orbitals brings, so the crystal may be unstable against one.", "The values with spin–orbit coupling rest on a further run, with no atom moved. All the others leave it out. In our tests on six compounds, our DFT code and VASP differed by 0.01 eV per atom on average in the coupling's effect on the formation energy. The coupling's change in the states at the Fermi level is from a coarse mesh of k-points, which in our tests left it up to 0.06 per eV per atom off.", "The hull is built from a list of measured and predicted phases of these elements, in the same method. Most of those were relaxed by a learned potential and then loosely by DFT, which in a few left the potential's cell as it was.", "The states at the Fermi level are averaged over about 0.1 eV.", "The formation energy is relative to hcp Ho (taken without spin, though weak 5d moments would lower it by about 20 meV per atom), fcc Ir and diamond Si.", "Ho is calculated as trivalent, with its 4f electrons held in the core, so their moment and levels are left out. Its PAW file is pslibrary's, regenerated with an added f projector that was set by agreement with VASP.", "Holding 4f in the core leaves false steps in formation energy from one lanthanide to the next. The energy above the hull mostly cancels these steps. A frozen 4f shell overstates the lanthanides' contraction. In our r²SCAN tests against measured cells, insulators' volumes were typically 2% too large with Pr or Nd and 1 to 2% too small with Dy to Tm, against 0.5% too large with Y, La or Lu.", "Its values with spin–orbit coupling are our DFT code's without it, plus the changes that VASP finds in r²SCAN, since our DFT code can't add it with our PAW files that hold 4f electrons in the core."], "caution": "Some of these results are doubtful; see the notes after them.", "values": {"formation_energy_eV_per_atom": -1.182, "energy_above_hull_meV_per_atom": 0, "band_gap_eV": 0.0, "states_at_fermi_level_per_eV_per_atom": 0.35, "unenhanced_sommerfeld_coefficient_mJ_per_K2_per_mol_of_atoms": 0.83, "density_g_per_cm3": 12.39, "volume_Å3_per_atom": 16.23, "magnetic_order_without_4f_moments": "none", "formation_energy_with_spin_orbit_eV_per_atom": -1.163, "band_gap_with_spin_orbit_eV": 0.0, "states_at_fermi_level_with_spin_orbit_per_eV_per_atom": 0.36, "dimensions_of_bonding": 3, "is_polar": false, "nearest_neighbours_Å": {"Ir–Si": 2.39, "Ho–Si": 3.11}, "neighbours": {"Ho": "8 Si at 3.11 Å and 8 Ir at 3.20 Å", "Ir": "4 Si at 2.39 Å, 4 Ir at 2.87 Å and 4 Ho at 3.20 Å", "Si": "4 Ir at 2.39 Å, 1 Si at 2.40 Å and 4 Ho at 3.11 Å"}, "lowest_mixture_of_other_formulas": [{"formula": "Ho4Ir7Si6", "space_group": "Im-3m", "share_of_atoms": 0.378, "formation_energy_eV_per_atom": -1.131, "structure_is_by_analogy": true}, {"formula": "Ho2Ir3Si5", "space_group": "Ibam", "share_of_atoms": 0.333, "formation_energy_eV_per_atom": -1.052, "structure_is_by_analogy": true}, {"formula": "Ho4Ir13Si9", "space_group": "Pmmn", "share_of_atoms": 0.289, "formation_energy_eV_per_atom": -1.077, "structure_is_by_analogy": true}], "energy_above_that_mixture_meV_per_atom": -93}, "structure": {"cell": {"a": 4.053, "c": 9.884}, "sites": [["Ho", "2a", 0, 0, 0], ["Ir", "4d", 0, 0.5, 0.25], ["Si", "4e", 0, 0, 0.3785]], "relaxed_in": "r²SCAN", "before_relaxation": {"source": "a calculated one from the Materials Project", "space_group": "I4/mmm", "cell": {"a": 4.06, "c": 9.884}, "sites": [["Ho", "2a", 0, 0, 0], ["Ir", "4d", 0, 0.5, 0.25], ["Si", "4e", 0, 0, 0.3787]]}}, "measured": ["The measured magnetic order of its Ho atoms is antiferromagnetic, at 2 K, by magnetisation and heat capacity, on a single crystal (Kliemt et al., arXiv:1807.03657, 2018). The calculation holds the 4f electrons of Ho in the core, and so leaves out their moments.", "The measured Néel temperature of its Ho atoms is 22 K, by heat capacity and magnetisation, on a single crystal (Kliemt et al., arXiv:1807.03657, 2018). The calculation holds the 4f electrons of Ho in the core, and so leaves out their moments.", "The measured direction of the moments of its Ho atoms is along c, at 2 K, from magnetisation and susceptibility, on a single crystal (Kliemt et al., arXiv:1807.03657, 2018). The calculation holds the 4f electrons of Ho in the core, and so leaves out their moments.", "The measured effective moment of the f ion is 10.64 μB, along c, fitted from 200 to 380 K, from the inverse magnetic susceptibility, on a single crystal (Kliemt et al., arXiv:1807.03657, 2018).", "The measured effective moment of the f ion is 10.53 μB, in the basal plane, with the field along [100], fitted from 200 to 380 K, from the inverse magnetic susceptibility, on a single crystal (Kliemt et al., arXiv:1807.03657, 2018).", "A real order can be non-collinear, or repeat over a longer distance than any of the few arrangements that are calculated."], "notes_on_the_results": {"notes": ["Learned potentials relaxed some other structures of this formula and put them higher, and DFT didn't calculate them, so one may still be lower. The nearest is in space group P4/nmm, and is estimated to lie about 30 meV per atom higher.", "The relaxed crystal is itself among the listed phases, one from the Materials Project, and the Materials Project or the COD lists a sample in its space group.", "No lower state came from starting with parallel or opposed spins."]}, "run_times": {"relaxation_and_ground_state": ["Our DFT code, r²SCAN single point, 11 runs: from 4 s (5 atoms, 400 k-points, light settings) to 15 s (10 atoms, 216 k-points, spin-polarised, light settings) on 4 vCPUs (AMD EPYC), summing to 74 s.", "Our DFT code, r²SCAN single point (10 atoms, 256 k-points, spin-polarised, light settings): 7 s on 16 vCPUs (AMD EPYC).", "Our DFT code, r²SCAN relaxation (5 atoms, 512 k-points, 7 steps): 11 s on 4 vCPUs (AMD EPYC).", "Our DFT code, r²SCAN single point with band energies (5 atoms, 576 k-points, bands at 284 k-points): 9 s on 4 vCPUs (AMD EPYC)."]}}